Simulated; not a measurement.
{"formula": "YNiSi3", "space_group": "Cmmm", "property": "sound speeds, the Debye temperature, and rough estimates of the thermal conductivity", "method": {"name": "Christoffel's equation for sound, starting from the crystal as relaxed in PBE", "program": "dft", "run_in": "PBE", "by_quantity": ["Debye temperature, longitudinal speed of sound, transverse speed of sound: PBE, from the elastic constants"], "in_general": "The elastic constants, from strained cells in the ground state's own method, give the speeds and the Debye temperature. Cahill's model gives the conductivity of a glass, and Slack's formula a rough one for the crystal, with no scattering calculated and the anharmonicity guessed from Poisson's ratio. In our test on 51 measured crystals, with r²SCAN's elastic constants, Slack's was typically off by a factor of 2.6, either way. The ground state's own program gives the stresses. Our own scripts fit the elastic constants to them, and apply the published formulas."}, "caution": "Some of these results are doubtful; see the notes after them.", "values": {"longitudinal_sound_speed_of_a_polycrystal_in_km/s": 7.08, "shear_sound_speed_of_a_polycrystal_in_km/s": 4.27, "Debye_mean_of_the_sound_speeds_in_km/s": 4.71, "highest_sound_speed_in_any_direction_in_km/s": 7.94, "lowest_sound_speed_in_any_direction_in_km/s": 4.01, "acoustic_impedance_of_a_polycrystal_in_MRayl": 33.2, "Debye_temperature_from_the_elastic_constants_in_K": 552, "least_lattice_thermal_conductivity_at_300_K_by_Cahill's_model_in_W/(m_K)": 1.11, "lattice_thermal_conductivity_at_300_K_by_Slack's_formula_in_W/(m_K)": null}, "structure": {"cell": {"a": 3.94, "b": 21.041, "c": 3.964}, "sites": [["Y", "4i", 0, 0.169, 0], ["Ni", "4j", 0, 0.39, 0.5], ["Si", "4i", 0, 0.4439, 0], ["Si", "4j", 0, 0.0561, 0.5], ["Si", "4j", 0, 0.2823, 0.5]], "relaxed_in": "PBE", "starting_structure": "a calculated one from the Materials Project"}, "notes_on_the_results": {"notes": ["Sound, from the elastic constants by the DFT code's PBE: in a polycrystal 7.08 km/s lengthwise and 4.27 in shear, from a bulk modulus of 121 GPa, a shear modulus of 85.6 GPa and a density of 4.69 g/cm³. Its acoustic impedance is 33.2 MRayl.", "The three waves' speeds in km/s are 7.00, 4.42 and 4.01 along a; 7.94, 4.42 and 4.19 along b; 6.62, 4.19 and 4.01 along c. Over all directions they range from 4.01 to 7.94.", "Debye temperature: 552 K, from a mean speed of 4.71 km/s, which is over the single crystal's directions and weights the slowest waves most.", "Cahill's model gives 1.11 W/(m K) at 300 K for the conductivity that its lattice would have as a glass, which is roughly the least that it could have.", "In PBE it is a metal, whose electrons carry and scatter heat, so Slack's estimate is left out.", "A strain moves atoms by up to 0.08 Å, so a constant may depend on the strain's size."]}, "run_times": {"this_calculation": ["PBE relaxation in a fixed cell for the elastic constants, 7 runs (10 atoms, 17×17×17 k-mesh): from 53 s (4 steps) to 7.2 min (8 steps) on 16 vCPUs (AMD EPYC), summing to 21 min.", "PBE single point for the elastic constants (10 atoms, 17×17×17 k-mesh): 12 s on 16 vCPUs (AMD EPYC).", "Together these used 5.7 vCPU-hours."]}}